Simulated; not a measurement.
{"formula": "Ca2Pt4InAl3", "space_group": "P-4m2", "property": "Bader charges", "method": {"name": "r²SCAN, with Bader's analysis of the density", "program": "our DFT code", "known_error": "In our tests on over 100 crystals, our DFT code's and VASP's mean charges of an element differed by 0.01 e in the median, and by about 0.3 e at most, in perchlorates, where our DFT code's match a calculation with all the electrons."}, "notes": ["Sites are numbered by element in the order of the structure's list, and are given only where an element's atoms differ by 0.05 e or more.", "A Bader charge is not an oxidation state: in a salt it's usually smaller, and in an alloy it also counts how the atoms share the space.", "Our own script averages the atoms' charges, and gives any maximum of the density on a bond between two like atoms of a non-metal or metalloid to those atoms.", "Electrons between the atoms, as in an electride, count as an atom's unless the density has a maximum there.", "The values leave out spin–orbit coupling."], "structure": {"cell": {"a": 4.365, "c": 10.27}, "sites": [["Ca", "2g", 0, 0.5, 0.2382], ["Pt", "1a", 0, 0, 0], ["Pt", "1b", 0.5, 0.5, 0], ["Pt", "2g", 0, 0.5, 0.6449], ["In", "1c", 0.5, 0.5, 0.5], ["Al", "1d", 0, 0, 0.5], ["Al", "2g", 0, 0.5, 0.882]], "relaxed_in": "r²SCAN", "starting_structure": "a calculated one from the Alexandria database"}, "values": {"mean_charges_e": {"Ca": 1.47, "Pt": -2.24, "In": 0.49, "Al": 1.85}, "charges_of_unlike_sites_e": {"Pt1": -1.99, "Pt2": -1.99, "Pt3": -2.49, "Al1": 1.62, "Al2": 1.96}, "mean_basin_volumes_Å3": {"Ca": 13.8, "Pt": 31.6, "In": 19.0, "Al": 7.6}}, "ground_state": {"method": "r²SCAN", "program": "our DFT code", "energy_above_hull_meV_per_atom": 51, "magnetic_order": "none"}, "run_times": {"this_property": ["Our DFT code, r²SCAN single point with Bader charges (10 atoms, 432 k-points): 31 s on 4 vCPUs (AMD EPYC)."]}}